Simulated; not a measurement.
{"formula": "Ba2CaCuNi2F14", "space_group": "Cc", "property": "magnetic ground state among collinear orders", "method": {"name": "r²SCAN+U (U = 2.4 eV on Ni)", "program": "dft", "known_error": "On oxides and halides with a U in our tests, it told rightly whether a magnet has a net moment or is an antiferromagnet in 158 of 184, missed measured ordered moments by 0.3 μB on average, and gave an order to 10 of 11 that really have none. Its competing phases and elements may have used any of our builds. Put on one zero, their energies agreed within 0.13 meV per atom in nine of ten, but about one magnetic run in fifty ended in another state."}, "notes": ["The moments are spins alone, and a site's is that within a sphere whose radius is about 0.4 of its atom's shortest bond.", "A label such as Ni1 counts that element's sites, in the structure's order."], "caution": "Some of these results are doubtful; see the notes after them.", "structure": {"cell": {"a": 13.505, "b": 5.281, "c": 14.684, "beta": 92.4}, "sites": [["Ba", "4a", 0, 0.0245, 0], ["Ba", "4a", 0.1043, 0.4609, 0.7578], ["Ca", "4a", 0.2969, 0.0679, 0.1236], ["Cu", "4a", 0.2995, 0.008, 0.3768], ["Ni", "4a", 0.1849, 0.499, 0.5006], ["Ni", "4a", 0.4153, 0.4945, 0.7554], ["F", "4a", 0.0406, 0.0432, 0.2977], ["F", "4a", 0.0527, 0.4703, 0.4479], ["F", "4a", 0.14, 0.2843, 0.1036], ["F", "4a", 0.1695, 0.2087, 0.5808], ["F", "4a", 0.1933, 0.1892, 0.9241], ["F", "4a", 0.2227, 0.3013, 0.3912], ["F", "4a", 0.2389, 0.0451, 0.7611], ["F", "4a", 0.2913, 0.4496, 0.2169], ["F", "4a", 0.3189, 0.4293, 0.0397], ["F", "4a", 0.3601, 0.0665, 0.492], ["F", "4a", 0.3777, 0.2891, 0.86], ["F", "4a", 0.4103, 0.2137, 0.3299], ["F", "4a", 0.4272, 0.2155, 0.6801], ["F", "4a", 0.4602, 0.2804, 0.1595]], "relaxed_in": "r²SCAN+U (U = 2.4 eV on Ni)", "starting_structure": "a calculated one from the Alexandria database"}, "values": {"magnetic_order": "ferrimagnetic", "kind_of_order_is_decided_in_this_method": false, "net_moment_μB_per_formula_unit": 1.0, "magnetisation_T": 0.045, "site_moments_μB": {"Cu": -1.14, "Ni1": 1.59, "Ni2": 0.91, "F6": -0.09, "F3": 0.03, "F10": -0.11, "F5": -0.11, "F7": -0.11, "F12": -0.06, "F14": 0.06, "F1": -0.05, "F11": -0.04, "F8": -0.04}, "list_of_orders": [{"order": "the ground state's order (spins opposed in all of the Cu–Ni1 pairs at 3.56 Å, all of the Cu–Ni2 pairs at 3.58 Å, all of the Cu–Ni1 pairs at 3.63 Å, none of the Ni1–Ni2 pairs at 4.77 Å and all of the Cu–Ni2 pairs at 5.42 Å)", "energy_meV_per_magnetic_atom": -124}, {"order": "spins opposed in all of the Cu–Ni1 pairs at 3.56 Å, all of the Cu–Ni2 pairs at 3.58 Å, all of the Cu–Ni1 pairs at 3.63 Å, half of the Ni1–Ni2 pairs at 4.77 Å and all of the Cu–Ni2 pairs at 5.42 Å", "energy_meV_per_magnetic_atom": -124}, {"order": "spins opposed in all of the Cu–Ni1 pairs at 3.56 Å, all of the Cu–Ni2 pairs at 3.58 Å, all of the Cu–Ni1 pairs at 3.63 Å, all of the Ni1–Ni2 pairs at 4.77 Å and all of the Cu–Ni2 pairs at 5.42 Å", "energy_meV_per_magnetic_atom": -123}, {"order": "parallel spins (0.9 to 2.2 μB on Ni)", "energy_meV_per_magnetic_atom": 0}]}, "ground_state": {"method": "r²SCAN+U", "program": "dft", "energy_above_hull_meV_per_atom": 5}, "notes_on_the_results": {"notes": ["By their coarse meshes of k-points, the list's energies can be several meV off.", "The crystal's relaxation began in space group P1 with 40 atoms in the primitive cell, and ended within 0.03 Å of the higher symmetry of space group Cc.", "The magnetic order is undecided, since the lowest states are too close to rank with confidence. One of them has opposed spins and no net moment, and the values are for another. Spins are opposed in all of the Cu–Ni1 pairs at 3.56 Å and in all of the Cu–Ni2 pairs at 3.57 Å.", "This is the lowest state found from 72 collinear starts. The list's distances and energies, per Cu or Ni atom, are from rougher runs with fewer k-points, on one structure close to the final one. With the two compared states relaxed and with the full k-points, this state lies 51 meV per Cu or Ni atom below parallel spins. The list leaves out further states, from −123 up.", "Parallel spins gain 12.4 meV per Cu or Ni atom when they are relaxed from the opposed order's symmetrised structure and larger moments. That shifts atoms by up to 0.25 Å, and the gain includes any tilts or other moves that come with it. The comparison of the orders is with that state.", "The electrons with a U may settle in several states, and this is the lowest that a search found in this cell. A run that starts from free atoms' orbitals, with high parallel spins, ends instead in a metal with moments of 2.2 μB. That lies 22 meV per atom above the lowest state that a search of the orbitals finds, with both on a starting guess that a learned potential had relaxed and DFT hadn't.", "The crystal has moments on Cu, which has no U, and in our tests on such compounds the gap in r²SCAN+U was typically a third of HSE06's."]}}